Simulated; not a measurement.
{"formula": "LaAuS2", "space_group": "Pbcm", "property": "electric field gradients and quadrupole couplings", "method": {"name": "r²SCAN", "program": "dft", "known_error": "These runs use's own PAW data, which differ from the ground state's."}, "notes": ["The gradients are for atoms at rest. Vzz is the tensor's principal value of largest size. A coupling is the size of eQVzz/h, for the isotope's tabulated quadrupole moment Q (Stone, IAEA, INDC(NDS)-0833, 2021). A site's number counts its element's sites in the structure's order.", "Spin–orbit coupling is left out, which can move the gradients at and beside Au. In our tests it moved some heavy elements' by next to nothing, and Bi's in Bi₂Se₃ by over half.", "The remaining notes are on the crystal's structure and ground state.", "The gap in r²SCAN is typically 20 to 30% too narrow, by our tests."], "caution": "The crystal's structure or ground state is in some doubt; see the notes after the results.", "values": {"sites": {"La": {"Vzz_1e21_V_per_m2": -5.87, "asymmetry": 0.65, "isotope": "139La", "quadrupole_coupling_size_MHz": 29.3, "highest_NQR_line_MHz": 5.99}, "Au": {"Vzz_1e21_V_per_m2": 41.9, "asymmetry": 0.79, "Vzz_axis": "at 88° to its shortest bond (to S)", "isotope": "197Au", "quadrupole_coupling_size_MHz": 554, "highest_NQR_line_MHz": 304}, "S1": {"Vzz_1e21_V_per_m2": 2.74, "asymmetry": 0.22, "isotope": "33S", "quadrupole_coupling_size_MHz": 4.59, "highest_NQR_line_MHz": 2.32}, "S2": {"Vzz_1e21_V_per_m2": 10.4, "asymmetry": 0.78, "isotope": "33S", "quadrupole_coupling_size_MHz": 17.5, "highest_NQR_line_MHz": 9.61}}}, "structure": {"cell": {"a": 6.344, "b": 7.392, "c": 7.866}, "sites": [["La", "4d", 0.1612, 0.0373, 0.25], ["Au", "4c", 0.4963, 0.25, 0], ["S", "4c", 0.9234, 0.25, 0], ["S", "4d", 0.3947, 0.4047, 0.25]], "relaxed_in": "r²SCAN", "starting_structure": "a calculated one from the Open Quantum Materials Database"}, "ground_state": {"method": "r²SCAN", "program": "dft", "energy_above_hull_meV_per_atom": 42, "magnetic_order": "none"}, "notes_on_the_results": {"notes": ["By Löwdin's projections in the DFT code, Au's d orbitals hold 9.63 electrons, and dxy + dx²−y² − (dxz + dyz)/2 − dz² is −0.08, with z along the axis of Vzz. These counts move charge from anions to cations, so they compare only between sites with like neighbours, and to about 0.03 electron. A positive imbalance makes Vzz more positive, but uneven p orbitals, which aren't counted, often outweigh it.", "The gradient at Au is less sure than the known error says. Those of linear gold(I) were 11 to 38% too small, and those of square-planar gold(III) up to 1.9 mm/s off, most of all where the measured one is near zero.", "The remaining notes are on the crystal's structure and ground state.", "The crystal's relaxation began in space group P2_1/c with 16 atoms in the primitive cell, and ended within 0.03 Å of the higher symmetry of space group Pbcm.", "Another structure of this formula, one from Alexandria in space group Pnnm, lies 28 meV per atom below the crystal."]}, "run_times": {"this_property": ["r²SCAN single point with electric field gradients (16 atoms, 120 k-points): 26 s on 4 vCPUs (Intel Xeon).", "r²SCAN single point (16 atoms, 120 k-points): 27 s on 4 vCPUs (AMD EPYC).", "Together these used 3.5 vCPU-minutes."]}}